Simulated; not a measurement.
{"formula": "La8Pt5Au", "space_group": "I-4", "property": "electric field gradients and quadrupole couplings", "method": {"name": "r²SCAN", "program": "dft", "known_error": "These runs use's own PAW data, which differ from the ground state's."}, "notes": ["The gradients are for atoms at rest. Vzz is the tensor's principal value of largest size. A coupling is the size of eQVzz/h, for the isotope's tabulated quadrupole moment Q (Stone, IAEA, INDC(NDS)-0833, 2021). A site's number counts its element's sites in the structure's order.", "Spin–orbit coupling is left out, which can move the gradients at and beside Pt and Au. In our tests it moved some heavy elements' by next to nothing, and Bi's in Bi₂Se₃ by over half."], "values": {"sites": {"La1": {"Vzz_1e21_V_per_m2": -4.84, "asymmetry": 0.24, "isotope": "139La", "quadrupole_coupling_size_MHz": 24.1, "highest_NQR_line_MHz": 5.13}, "La2": {"Vzz_1e21_V_per_m2": -3.96, "asymmetry": 0.75, "isotope": "139La", "quadrupole_coupling_size_MHz": 19.7, "highest_NQR_line_MHz": 3.98}, "Pt1": {"Vzz_1e21_V_per_m2": -40.7, "asymmetry": 0.0}, "Pt2": {"Vzz_1e21_V_per_m2": -35.0, "asymmetry": 0.24}, "Au": {"Vzz_1e21_V_per_m2": -13.1, "asymmetry": 0.0, "Vzz_axis": "along c", "isotope": "197Au", "quadrupole_coupling_size_MHz": 174, "highest_NQR_line_MHz": 86.8}}}, "structure": {"cell": {"a": 9.242, "c": 9.091}, "sites": [["La", "8g", 0.0586, 0.1825, 0.3204], ["La", "8g", 0.0592, 0.3025, 0.9302], ["Pt", "2a", 0, 0, 0], ["Pt", "8g", 0.13, 0.2517, 0.623], ["Au", "2c", 0, 0.5, 0.25]], "relaxed_in": "r²SCAN", "starting_structure": "a calculated one from the Alexandria database"}, "ground_state": {"method": "r²SCAN", "program": "dft", "energy_above_hull_meV_per_atom": 20, "magnetic_order": "none"}, "notes_on_the_results": {"notes": ["By Löwdin's projections in the DFT code, Au's d orbitals hold 9.58 electrons, and dxy + dx²−y² − (dxz + dyz)/2 − dz² is −0.03, with z along the axis of Vzz. These counts move charge from anions to cations, so they compare only between sites with like neighbours, and to about 0.03 electron. A positive imbalance makes Vzz more positive, but uneven p orbitals, which aren't counted, often outweigh it.", "The gradient at Pt1 and Pt2 is what is left of large parts that cancel.", "The gradient at Au is less sure than the known error says. Those of linear gold(I) were 11 to 38% too small, and those of square-planar gold(III) up to 1.9 mm/s off, most of all where the measured one is near zero.", "At La1, La2, Pt1 and Pt2, a coarser mesh of k-points may change the gradient by up to a quarter, or by 0.04 × 10²¹ V/m² where it is small.", "We haven't compared a gradient at Pt1 and Pt2 with measurement, so the known error doesn't cover it."]}, "run_times": {"this_property": ["r²SCAN single point with electric field gradients (14 atoms, 500 k-points): 5.6 min on 4 vCPUs (Intel Xeon).", "r²SCAN single point with electric field gradients on a coarser k-mesh as a check (14 atoms, 256 k-points): 72 s on 4 vCPUs (Intel Xeon).", "r²SCAN single point (14 atoms, 256 k-points): 35 s on 16 vCPUs (AMD EPYC).", "Together these used 37 vCPU-minutes."]}}